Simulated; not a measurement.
{"formula": "V3Ge", "space_group": "Pm-3n", "property": "dilute substitutional solute", "of": {"solute": "As"}, "method": {"name": "r²SCAN supercell, relaxed in a fixed cell and corrected for its strain", "program": "dft", "known_error": "In pure non-magnetic metals, plain r²SCAN missed 22 measured heats of solution by 0.13 eV on average and up to 0.5, 32 changes of volume by 0.6 Å³ and up to 3.8, with transition metals' the worst, and 18 bindings with a vacancy by 0.07 eV and up to 0.2, and all three heats at saturation were 0.3 to 0.7 eV too high; no compound was checked; no magnet was checked in this functional."}, "notes": ["One atom of As took the place of one of Ge or V in a ferromagnetic supercell of 64 atoms that repeats every 9.5 Å, and the atoms were relaxed in the fixed cell. Each of two unlike sites was calculated."], "caution": "The crystal's structure or ground state is in some doubt; see the notes after the results.", "structure": {"cell": {"a": 4.736}, "sites": [["V", "6c", 0.25, 0, 0.5], ["Ge", "2a", 0, 0, 0]], "relaxed_in": "r²SCAN", "starting_structure": "a measured one from the Crystallography Open Database"}, "values": {"replaces": "Ge", "heat_of_solution_from_its_element_eV": -2.06, "chemical_potential_of_the_replaced_atom_for_that_heat_from_its_element_eV": -1.46, "heat_of_solution_at_saturation_eV": 0.01, "change_of_volume_Å3_per_solute_atom": -0.9}, "ground_state": {"method": "r²SCAN", "program": "dft", "energy_above_hull_meV_per_atom": 0, "magnetic_order": "ferromagnetic", "kind_of_order_is_decided_in_this_method": false}, "notes_on_the_results": {"notes": ["Its heat of solution on Ge is −2.06 eV, counted from black As (space group Cmce, not its usual form), so dissolving it gives off heat. That is for the growth of the host that favours the solute most, with a chemical potential, counted from the element at 0 K, of −1.46 eV for Ge, in equilibrium with solid V₇Ge (structure by analogy). The heat would be 0.02 eV on V, in the growth that favours each. So those differences needn't be site preferences. The As prefers the site of Ge to that of V by 2.37 eV where the host is grown poorest in Ge, and the site of Ge to that of V by 1.23 eV where it is poorest in V. At saturation the heat on Ge is 0.01 eV, with chemical potentials, counted from the elements at 0 K, of −1.22 eV for As and −0.61 eV for Ge, in equilibrium with solid V₆GeAs from OQMD. That heat depends on how stable solid V₆GeAs really is, for which only a predicted structure was used. With little or no cost even then, it may dissolve far beyond the dilute limit, or form a compound that isn't listed.", "With the As on Ge, relaxing moves the nearest atoms: 12 V by 0.01 Å inwards. The As stays on the site, and as nearest neighbours has 12 V at 2.64 Å. By the cell's stress and the host's bulk modulus, each atom of As would shrink the crystal by 0.9 Å³, or 7% of a mean atom's volume. The As has next to no moment. It changes the crystal's net moment by −2.28 μB. The supercell loses most of its net moment, so a lone defect's effect on the moment may be very different.", "On V the As would change the volume by +2.9 Å³, and has 2 V at 2.40 Å and 4 Ge at 2.80 Å.", "No site between the atoms was calculated. Each cell was relaxed again after the As had been pushed 0.3 Å off its place, so that no symmetry could hold it. That gained no more than 0.02 eV. A lower form may still have been missed. Zero-point motion and the entropy of vibrations are left out.", "The remaining notes are on the crystal's structure and ground state.", "The magnetic order is undecided, since the lowest states are too close to rank with confidence. DFT often gives a metal weak moments that the real one lacks, so this one's may not be real."]}, "run_times": {"this_property": ["Choice of a supercell: 2 s on 16 vCPUs (Intel Xeon).", "r²SCAN single point, 6 runs (8 atoms, 2,048 k-points, spin-polarised): 25 to 40 s each on 4 vCPUs (AMD EPYC), summing to 3.3 min.", "r²SCAN single point, 2 runs (64 atoms, 256 k-points): 52 s and 9.3 min (spin-polarised) on 16 vCPUs (AMD EPYC).", "r²SCAN relaxation in a fixed cell, 9 runs (64 atoms, 3×3×3 k-mesh): from 38 s (spin-polarised, 4 steps) to 12 min (spin-polarised, 5 steps) on 16 vCPUs (AMD EPYC), summing to 25 min.", "Together these used 9.7 vCPU-hours.", "Its runs, timed or not, include those on the perfect crystal, but not any shared ones behind its elements' energies and its competing phases."]}}